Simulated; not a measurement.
{"formula": "RbEr2Cu3S5", "space_group": "Cmcm", "property": "effective masses", "method": {"name": "r²SCAN without spin–orbit coupling or phonons, as the bare bands' conductivity masses, averaged over each edge's carriers at 300 K", "program": "Our DFT code and BoltzTraP2 26.3.1", "known_error": "We have no test with 4f electrons in the core, and in our tests against HSE06 with spin–orbit coupling, r²SCAN's mean masses were 8% off for the electrons of 12 semiconductors and 13% off for the holes of nine, which were mostly too light."}, "notes": ["A carrier's mass is the harmonic mean over directions.", "The distance to the next band is the least at one k-point, among the states within 0.1 eV of the edge.", "Real 4f levels, which are left out, can lie within the gap, and then take the place of a band edge.", "Coordinates of k are in the reciprocal axes of the conventional cell.", "The remaining notes are on the crystal's structure and ground state.", "Er is calculated as trivalent, with its 4f electrons held in the core, so their moment and levels are left out. Its PAW file is pslibrary's, regenerated with an added f projector that was set by agreement with VASP.", "r²SCAN puts Cu's and Ag's filled d levels too high, so such a compound's gap is typically 0.6 to 1.1 eV too narrow, and can close."], "values": {"electron_mass_mₑ": 0.67, "electron_masses_by_direction_mₑ": {"along a": 0.3, "along c": 1.8, "along b": 1.8}, "electron_density_of_states_mass_mₑ": 0.91, "effective_density_of_conduction_states_at_300_K_per_cm3": 2.2e+19, "conduction_bottom_at": "zone-boundary point k = (0, 1, 0)", "distance_to_the_next_conduction_band_eV": 0.0, "hole_mass_mₑ": 1.2, "hole_masses_by_direction_mₑ": {"along a": 0.73, "along c": 1.4, "along b": 2.9}, "hole_density_of_states_mass_mₑ": 1.4, "effective_density_of_valence_states_at_300_K_per_cm3": 4.1e+19, "valence_top_at": "Γ", "distance_to_the_next_valence_band_eV": 0.0}, "structure": {"cell": {"a": 3.912, "b": 13.828, "c": 16.381}, "sites": [["Rb", "4c", 0, 0.0653, 0.25], ["Er", "8f", 0, 0.1929, 0.5933], ["Cu", "4c", 0, 0.3465, 0.25], ["Cu", "8f", 0, 0.4176, 0.5371], ["S", "4c", 0, 0.762, 0.25], ["S", "8f", 0, 0.1676, 0.0687], ["S", "8f", 0, 0.4376, 0.1138]], "relaxed_in": "r²SCAN", "starting_structure": "a measured one from the Crystallography Open Database"}, "ground_state": {"method": "r²SCAN", "program": "our DFT code", "energy_above_hull_meV_per_atom": 0, "magnetic_order_without_4f_moments": "none"}, "run_times": {"this_property": ["Our DFT code, r²SCAN single point with band energies, 6 runs (22 atoms, 24 k-points): from 10 s (bands at 26 k-points) to 53 s (bands at 320 k-points) on 16 vCPUs (AMD EPYC), summing to 2.8 min.", "Our DFT code, r²SCAN single point with band energies (22 atoms, 24 k-points, bands at 1 k-point): 20 s on 4 vCPUs (AMD EPYC).", "BoltzTraP2, band interpolation and Boltzmann transport (22 atoms, 14 bands, 485 irreducible k-points): 29 s on 4 vCPUs (Intel Xeon).", "Together these used 48 vCPU-minutes."]}}